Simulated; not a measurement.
{"formula": "Cs2ZnFe3F12", "space_group": "C2/m", "property": "Bader charges", "method": {"name": "r²SCAN+U (U = 2.5 eV on Fe), with Bader's analysis of the density", "program": "our DFT code", "known_error": "In our tests on over 100 crystals, our DFT code's and VASP's mean charges of an element differed by 0.01 e in the median, and by about 0.3 e at most, in perchlorates, where our DFT code's match a calculation with all the electrons."}, "notes": ["Sites are numbered by element in the order of the structure's list, and are given only where an element's atoms differ by 0.05 e or more.", "A Bader charge is not an oxidation state: in a salt it's usually smaller, and in an alloy it also counts how the atoms share the space.", "Our own script averages the atoms' charges, and gives any maximum of the density on a bond between two like atoms of a non-metal or metalloid to those atoms.", "The remaining notes are on the crystal's structure and ground state.", "In our tests on five chlorides and bromides, the gap in r²SCAN with a U was up to 1.5 eV too narrow. We have tested no fluoride, whose gap may be several eV too narrow.", "r²SCAN+U can choose the wrong magnetic order, or give one to a crystal that really has none.", "With a U, an order of the d orbitals can distort a crystal far more than it really does."], "caution": "The crystal's structure or ground state is in some doubt; see the notes after the results.", "structure": {"cell": {"a": 12.767, "b": 7.476, "c": 7.31, "beta": 124.74}, "sites": [["Cs", "4i", 0.3715, 0, 0.6242], ["Zn", "2a", 0, 0, 0], ["Fe", "2c", 0, 0, 0.5], ["Fe", "4e", 0.25, 0.25, 0], ["F", "4i", 0.0738, 0, 0.3242], ["F", "4i", 0.3069, 0, 0.045], ["F", "8j", 0.126, 0.1976, 0.063], ["F", "8j", 0.1272, 0.2104, 0.6876]], "relaxed_in": "r²SCAN+U (U = 2.5 eV on Fe)", "starting_structure": "a calculated one from the Alexandria database"}, "values": {"mean_charges_e": {"Cs": 0.95, "Zn": 1.54, "Fe": 1.97, "F": -0.78}, "charges_of_unlike_sites_e": {"Fe1": 1.62, "Fe2": 2.14}, "mean_basin_volumes_Å3": {"Cs": 38.4, "Zn": 8.4, "Fe": 8.0, "F": 14.8}}, "ground_state": {"method": "r²SCAN+U", "program": "our DFT code", "energy_above_hull_meV_per_atom": 2, "magnetic_order": "ferrimagnetic", "kind_of_order_is_decided_in_this_method": false}, "notes_on_the_results": {"notes": ["The remaining notes are on the crystal's structure and ground state.", "The crystal's relaxation began in space group R-3m with 18 atoms in the primitive cell, and didn't keep that symmetry.", "The magnetic order is undecided, since the lowest states are too close to rank with confidence.", "The gap depends on the order: in r²SCAN+U and on the same k-points, another state, with opposed spins and no net moment, has a gap that is 0.05 eV wider."]}, "run_times": {"this_property": ["Our DFT code, r²SCAN+U single point with Bader charges (18 atoms, 144 k-points, spin-polarised): 97 s on 16 vCPUs (Intel Xeon)."]}}